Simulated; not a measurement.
{"formula": "Cu5NiS4", "space_group": "Pmmn", "property": "Bader charges", "method": {"name": "r²SCAN, with Bader's analysis of the density", "program": "our DFT code", "known_error": "In our tests on over 100 crystals, our DFT code's and VASP's mean charges of an element differed by 0.01 e in the median, and by about 0.3 e at most, in perchlorates, where our DFT code's match a calculation with all the electrons."}, "notes": ["Sites are numbered by element in the order of the structure's list, and are given only where an element's atoms differ by 0.05 e or more.", "A Bader charge is not an oxidation state: in a salt it's usually smaller, and in an alloy it also counts how the atoms share the space.", "Our own script averages the atoms' charges, and gives any maximum of the density on a bond between two like atoms of a non-metal or metalloid to those atoms.", "Electrons between the atoms, as in an electride, count as an atom's unless the density has a maximum there.", "The remaining notes are on the crystal's structure and ground state.", "r²SCAN can give a metal moments that are too large, or that the real one lacks, and can choose the wrong order."], "values": {"mean_charges_e": {"Cu": 0.56, "Ni": 0.66, "S": -0.86}, "charges_of_unlike_sites_e": {"S1": -0.89, "S2": -0.84}, "mean_basin_volumes_Å3": {"Cu": 12.5, "Ni": 11.9, "S": 20.3}}, "structure": {"origin_choice": 2, "cell": {"a": 7.521, "b": 7.671, "c": 5.398}, "sites": [["Cu", "2a", 0.25, 0.25, 0.231], ["Cu", "8g", -0.0088, 0.0225, 0.7499], ["Ni", "2b", 0.25, 0.75, 0.7247], ["S", "4e", 0.25, 0.4929, 0.5146], ["S", "4f", 0.5125, 0.25, 0.0189]], "relaxed_in": "r²SCAN", "starting_structure": "a calculated one from the Alexandria database"}, "ground_state": {"method": "r²SCAN", "program": "our DFT code", "energy_above_hull_meV_per_atom": 64, "magnetic_order": "antiferromagnetic"}, "run_times": {"this_property": ["Our DFT code, r²SCAN single point with Bader charges (20 atoms, 280 k-points, spin-polarised): 2.9 min on 16 vCPUs (Intel Xeon)."]}}